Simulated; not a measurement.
{"formula": "ZrNiH3", "space_group": "Cmcm", "property": "relaxed structure and formation energy", "method": {"name": "r²SCAN", "program": "dft", "known_error": "On compounds other than oxides and halides in our tests, it missed measured formation enthalpies by 0.06 eV per atom and volumes by 1.6% on average. Its competing phases and elements may have used one too. Put on one zero, their energies agreed within 0.13 meV per atom in nine of ten, but about one magnetic run in fifty ended in another state."}, "notes": ["A learned potential took the relaxation's first steps, and DFT finished it. No distortion of lower symmetry was looked for, except any that an order of spins or orbitals brings, so the crystal may be unstable against one.", "The hull is built from a list of measured and predicted phases of these elements, in the same method. Most of those were relaxed by a learned potential and then loosely by DFT, which in a few left the potential's cell as it was.", "In our tests the cohesive energies of 22 transition metals missed by 0.4 eV per atom on average, and a compound carries its elements' errors in proportion.", "The states at the Fermi level are averaged over about 0.1 eV.", "The formation energy leaves out zero-point energy, which matters with so much hydrogen.", "A label such as H1 counts that element's sites, in the structure's order.", "The formation energy is relative to ω-Zr (lower in r²SCAN than its usual form), ferromagnetic fcc Ni and H₂ molecules.", "Our list of phases has no other structure of this formula, so none was compared."], "structure": {"cell": {"a": 3.503, "b": 10.458, "c": 4.3}, "sites": [["Zr", "4c", 0, 0.1386, 0.25], ["Ni", "4c", 0, 0.4306, 0.25], ["H", "4c", 0, 0.9308, 0.25], ["H", "8f", 0, 0.3133, 0.501]], "relaxed_in": "r²SCAN", "before_relaxation": {"source": "a calculated one from the Materials Project", "space_group": "Cmcm", "cell": {"a": 3.508, "b": 10.468, "c": 4.293}, "sites": [["Zr", "4c", 0, 0.1384, 0.25], ["Ni", "4c", 0, 0.4308, 0.25], ["H", "4c", 0, 0.9309, 0.25], ["H", "8f", 0, 0.3132, 0.5015]]}}, "values": {"formation_energy_eV_per_atom": -0.485, "energy_above_hull_meV_per_atom": 0, "cohesive_energy_eV_per_atom": 3.95, "band_gap_eV": 0.0, "states_at_fermi_level_per_eV_per_atom": 0.25, "unenhanced_sommerfeld_coefficient_mJ_per_K2_per_mol_of_atoms": 0.58, "density_g_per_cm3": 6.45, "volume_Å3_per_atom": 7.88, "magnetic_order": "none", "dimensions_of_bonding": 3, "is_polar": false, "nearest_neighbours_Å": {"Ni–H": 1.63, "Zr–H": 2.11}, "neighbours": {"Zr": "9 H at 2.11 to 2.27 Å, 7 Ni (2 at 2.79, 4 at 2.87 and 1 at 3.05 Å) and 8 Zr (2 at 3.50, 2 at 3.61 and 4 at 3.62 Å)", "Ni": "4 H (2 at 1.63 and 2 at 1.75 Å), 2 Ni at 2.59 Å and 7 Zr (2 at 2.79, 4 at 2.87 and 1 at 3.05 Å)", "H1": "2 Ni at 1.75 Å (180° apart) and 3 Zr (1 at 2.17 and 2 at 2.27 Å)", "H2": "1 Ni at 1.63 Å and 3 Zr (2 at 2.11 and 1 at 2.12 Å)"}, "lowest_mixture_of_other_formulas": [{"formula": "ZrH2", "space_group": "I4/mmm", "share_of_atoms": 0.6, "formation_energy_eV_per_atom": -0.633, "structure_is_from": "the Materials Project"}, {"formula": "Ni3H4", "space_group": "Pm-3m", "share_of_atoms": 0.35, "formation_energy_eV_per_atom": -0.017, "structure_is_from": "Alexandria"}, {"formula": "Ni", "share_of_atoms": 0.05}], "energy_above_that_mixture_meV_per_atom": -99}, "notes_on_the_results": {"notes": ["Through its 9 H, Zr shares edges with 8 Zr and 5 Ni, and corners with 2 Zr and 2 Ni. Through its 4 H, Ni shares edges with 5 Zr, and corners with 2 Zr and 2 Ni (Ni–H–Ni 180°).", "The relaxed crystal is itself among the listed phases, one from the Materials Project, and the Materials Project or the COD lists a sample in its space group.", "No lower state came from starting with parallel or opposed spins.", "Its electrons could fill whole bands, but these overlap the next by at least 1.81 eV."]}, "run_times": {"relaxation_and_ground_state": ["r²SCAN single point, 8 runs (10 atoms): from 6 s (420 k-points, light settings) to 15 s (420 k-points, spin-polarised, light settings) on 4 vCPUs, summing to 81 s.", "r²SCAN single point, 4 runs (20 atoms, spin-polarised, light settings): from 8 s (210 k-points) to 16 s (192 k-points) on 16 vCPUs, summing to 47 s.", "r²SCAN relaxation (10 atoms, 480 k-points, 6 steps): 7 s on 16 vCPUs (AMD EPYC).", "r²SCAN single point with band energies (10 atoms, 540 k-points, bands at 446 k-points): 6 s on 16 vCPUs (AMD EPYC).", "Together these used 21 vCPU-minutes."]}}